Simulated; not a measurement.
{"formula": "GdMgAu", "space_group": "P-62m", "property": "electric field gradients and quadrupole couplings", "method": {"name": "r²SCAN", "program": "dft", "known_error": "These runs use the DFT code's usual PAW data, as the ground state did."}, "notes": ["The gradients are for atoms at rest. Vzz is the tensor's principal value of largest size. A coupling is the size of eQVzz/h, for the isotope's tabulated quadrupole moment Q (Stone, IAEA, INDC(NDS)-0833, 2021). A site's number counts its element's sites in the structure's order.", "Spin–orbit coupling is left out, which can move the gradients at and beside Gd and Au. In our tests it moved some heavy elements' by next to nothing, and Bi's in Bi₂Se₃ by over half.", "The gradient at Gd is less sure than the known error says: in our tests on three metals, Gd's was 0.4 to 1.6 times the measured one.", "The remaining notes are on the crystal's structure and ground state.", "r²SCAN can choose the wrong magnetic order in a metal."], "caution": "Some of these results are doubtful; see the notes after them.", "structure": {"cell": {"a": 7.561, "c": 4.193}, "sites": [["Gd", "3f", 0.413, 0, 0], ["Mg", "3g", 0.7575, 0, 0.5], ["Au", "1a", 0, 0, 0], ["Au", "2d", "1/3", "2/3", 0.5]], "relaxed_in": "r²SCAN", "starting_structure": "a measured one from the Crystallography Open Database"}, "values": {"sites": {"Gd": {"Vzz_1e21_V_per_m2": 5.25, "asymmetry": 0.06, "isotope": "155Gd", "quadrupole_coupling_size_MHz": 161, "highest_NQR_line_MHz": 80.7}, "Mg": {"Vzz_1e21_V_per_m2": 0.43, "asymmetry": 0.4, "isotope": "25Mg", "quadrupole_coupling_size_MHz": 2.06, "highest_NQR_line_MHz": 0.6}, "Au1": {"Vzz_1e21_V_per_m2": -3.51, "asymmetry": 0.78, "Vzz_axis": "at right angles to c", "isotope": "197Au", "quadrupole_coupling_size_MHz": 46.4, "highest_NQR_line_MHz": 25.5}, "Au2": {"Vzz_1e21_V_per_m2": 17.4, "asymmetry": 0.16, "Vzz_axis": "along c", "isotope": "197Au", "quadrupole_coupling_size_MHz": 230, "highest_NQR_line_MHz": 115}}}, "ground_state": {"method": "r²SCAN", "program": "dft", "energy_above_hull_meV_per_atom": 0, "magnetic_order": "antiferromagnetic", "kind_of_order_is_decided_in_this_method": false}, "notes_on_the_results": {"notes": ["At Au1, a coarser mesh of k-points changes the gradient by 9%.", "By Löwdin's projections in the DFT code, Au1's d orbitals hold 9.71 electrons, and dxy + dx²−y² − (dxz + dyz)/2 − dz² is +0.02, with z along the axis of Vzz; Au2's d orbitals hold 9.61 electrons, and dxy + dx²−y² − (dxz + dyz)/2 − dz² is +0.03, with z along the axis of Vzz. These counts move charge from anions to cations, so they compare only between sites with like neighbours, and to about 0.03 electron. A positive imbalance makes Vzz more positive, but uneven p orbitals, which aren't counted, often outweigh it.", "The gradient at Au1 and Au2 is less sure than the known error says. Those of linear gold(I) were 11 to 38% too small, and those of square-planar gold(III) up to 1.9 mm/s off, most of all where the measured one is near zero.", "At Gd and Mg, a coarser mesh of k-points may change the gradient by up to a quarter, or by 0.04 × 10²¹ V/m² where it is small.", "The gradients are those of the magnetic state, whose order, uneven filling of the orbitals or slight distortion can give a site a gradient or an asymmetry that the structure's symmetry forbids. Where it makes a site's atoms differ, the largest is given. Vzz runs from +16.1 to +17.4 at Au2, from +4.14 to +5.25 at Gd and from −0.36 to +0.43 at Mg. An NQR line leaves out the hyperfine field of that order, which would split it.", "The remaining notes are on the crystal's structure and ground state.", "The magnetic order is undecided, since the lowest states are too close to rank with confidence.", "A non-collinear magnetic order, of which none was calculated, is likely to be lower.", "In its magnetic order, a distortion strains the crystal by up to 0.3% and shifts atoms by up to 0.02 Å, which is averaged out in the structure that is given."]}, "run_times": {"this_property": ["r²SCAN single point with electric field gradients (18 atoms, 480 k-points, spin-polarised): 7.0 min on 16 vCPUs (Intel Xeon).", "r²SCAN single point with electric field gradients on a coarser k-mesh as a check (18 atoms, 240 k-points, spin-polarised): 6.6 min on 16 vCPUs (Intel Xeon).", "r²SCAN single point (18 atoms, 288 k-points, spin-polarised): 4.3 min on 16 vCPUs (AMD EPYC).", "Together these used 4.8 vCPU-hours."]}}